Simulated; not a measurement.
{"formula": "Na", "space_group": "Im-3m", "property": "relaxed structure and ground state", "method": {"name": "AM05", "program": "VASP 6.6.1", "in_general": "The crystal is relaxed with density functional theory in VASP, a plane-wave PAW code, using AM05, a GGA functional, with spin. DFT starts from a learned potential's guess (PET-MAD or PET-OMat) where that lies near the starting structure, and from the starting structure too where the guess goes far. A few collinear magnetic orders are tried wherever a moment survives, and the relaxation keeps the starting symmetry unless such an order lowers it. All this is at 0 K, for perfectly ordered crystals, without zero-point energy, spin–orbit coupling, a Hubbard U or long-range dispersion forces. VASP gives the energies, forces and stresses, and our own optimiser moves the atoms and the cell, with the stress corrected for the finite cutoff."}, "structure": {"cell": {"a": 4.211}, "sites": [["Na", "2a", 0, 0, 0]], "relaxed_in": "AM05", "starting_structure": "a measured one from the Crystallography Open Database", "before_relaxation": {"space_group": "Im-3m", "cell": {"a": 4.235}, "sites": [["Na", "2a", 0, 0, 0]]}}, "values": {"volume_Å3_per_atom": 37.33, "density_g_per_cm3": 1.02, "formation_energy_eV_per_atom": 0.0, "band_gap_eV": 0.0, "magnetic_order": "none"}, "measured": ["Measured at 78 K: a = 4.235 Å (Barrett, Acta Crystallographica, 1956; COD 9011002). The relaxed volume is 1.7% smaller."], "notes_on_the_results": {"notes": ["Relaxed Na: space group Im-3m, 1 atom in the primitive cell, 37.33 Å³ per atom, 1.02 g/cm³", "Neighbours: Na has 14 Na (8 at 3.65 and 6 at 4.21 Å).", "Formation energy: 0.000 eV per atom, from bcc Na (space group Im-3m).", "Magnetism: no moments survive from a start with parallel spins. The first, coarse run had moments, which died in the relaxation.", "Band gap (AM05): none, so it is a metal. The density of states at the Fermi level, averaged over about 0.1 eV, is 0.47 per eV per atom."]}, "run_times": {"this_calculation": ["VASP, AM05 single point (1 atom, 5×5×5 k-mesh, spin-polarised, light settings): 4 s on 16 vCPUs (AMD EPYC).", "The learned potential PET-OMat, finite-difference Hessian to precondition DFT's relaxation, 3 runs (1 atom): 9 to 10 s each on 4 vCPUs (Intel Xeon), summing to 28 s.", "VASP, AM05 relaxation, 3 runs (1 atom): from 14 s to 30 s (both of those: 11×11×11 k-mesh, spin-polarised, 2 steps) on 16 vCPUs, summing to 59 s.", "VASP, AM05 single point with band energies (1 atom, 11×11×11 k-mesh, bands at 132 k-points): 7 s on 16 vCPUs (Intel Xeon).", "Together these used 21 vCPU-minutes."]}}